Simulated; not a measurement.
{"formula": "BaTaO2N", "space_group": "P4/mmm", "property": "spin–orbit splittings at the band edges", "method": {"name": "r²SCAN with spin–orbit coupling", "program": "dft", "known_error": "In our tests on 11 semiconductors with no atom heavier than tellurium, r²SCAN's split-off energies were typically 5% under the measured ones (in Carrier and Wei, arXiv:cond-mat/0403409), while its gaps are usually too narrow, and its spin splittings have had only one test against measurement (Sakano et al., arXiv:1205.3005)."}, "notes": ["The bands, and so the gap, were made self-consistent with spin–orbit coupling, with no atom moved.", "The crystal has an inversion, which with time reversal keeps every level twofold, so no band's spins are split."], "values": {"r²SCAN_gap_without_the_coupling_eV": 0.72, "r²SCAN_gap_with_the_coupling_eV": 0.63, "valence_top_at": "Γ", "conduction_bottom_at": "Γ", "valence_spin_splitting_meV": 0, "valence_spin_splitting_coefficient_α_eV_Å": 0, "conduction_split_off_energy_eV": 0.38, "conduction_spin_splitting_meV": 0, "conduction_spin_splitting_coefficient_α_eV_Å": 0}, "measured": ["Measured on BaTaO2N (cubic perovskite, Pm-3m): band gap 1.8 eV (powder, diffuse reflectance).", "Measured on BaTaO2N (Pm-3m): optical gap 1.9 eV (powder, optical absorption edge)."], "structure": {"cell": {"a": 4.101, "c": 4.104}, "sites": [["Ba", "1a", 0, 0, 0], ["Ta", "1d", 0.5, 0.5, 0.5], ["O", "2e", 0, 0.5, 0.5], ["N", "1c", 0.5, 0.5, 0]], "relaxed_in": "r²SCAN", "starting_structure": "a calculated one from the Materials Project"}, "ground_state": {"method": "r²SCAN", "program": "dft", "energy_above_hull_meV_per_atom": 76, "magnetic_order": "none"}, "notes_on_the_results": {"notes": ["Without the coupling, the valence edge at Γ has three levels within 251 meV. With it, the second pair of levels there lies 215 meV lower than the first, and the third 299 meV lower. The closest fit to one threefold level has a split-off energy of 108 meV. That doesn't count as a value, since unrelated levels can fit an energy so far under their spread by chance.", "Without the coupling, the conduction edge at Γ has three levels within 169 meV. With it, the second pair of levels there lies 131 meV higher than the first, and the third 471 meV higher. That fits one threefold level which the crystal field has split, with a split-off energy of 385 meV, though the levels' orbitals weren't examined.", "The remaining notes are on the crystal's structure and ground state.", "The crystal lies 76 meV per atom above another structure of this formula, one from our own calculations in space group P3_121.", "At its size, the gap in r²SCAN is typically 20 to 40% too narrow, by our tests, and can be under half the real one."]}, "run_times": {"this_property": ["r²SCAN+SOC single point with band energies (5 atoms, 200 k-points, with a search for the band edges over many further k-points): 5 s on 16 vCPUs (AMD EPYC)."]}}